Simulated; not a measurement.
{"formula": "Y5ZrIr6", "space_group": "Cmmm", "property": "electric field gradients and quadrupole couplings", "method": {"name": "r²SCAN", "program": "dft", "known_error": "These runs use's own PAW data, which differ from the ground state's."}, "notes": ["The gradients are for atoms at rest. Vzz is the tensor's principal value of largest size. A coupling is the size of eQVzz/h, for the isotope's tabulated quadrupole moment Q (Stone, IAEA, INDC(NDS)-0833, 2021). A site's number counts its element's sites in the structure's order.", "Spin–orbit coupling is left out, which can move the gradients at and beside Ir. In our tests it moved some heavy elements' by next to nothing, and Bi's in Bi₂Se₃ by over half."], "caution": "Some of these results are doubtful; see the notes after them.", "values": {"sites": {"Y1": {"Vzz_1e21_V_per_m2": -4.33, "asymmetry": 0.69}, "Y2": {"Vzz_1e21_V_per_m2": -2.59, "asymmetry": 0.7}, "Y3": {"Vzz_1e21_V_per_m2": -1.75, "asymmetry": 0.07}, "Zr": {"Vzz_1e21_V_per_m2": -2.12, "asymmetry": 0.08, "isotope": "91Zr", "quadrupole_coupling_size_MHz": 9.0, "highest_NQR_line_MHz": 2.7}, "Ir1": {"Vzz_1e21_V_per_m2": 4.22, "asymmetry": 0.99, "isotope": "191Ir", "quadrupole_coupling_size_MHz": 83.2, "highest_NQR_line_MHz": 47.9}, "Ir2": {"Vzz_1e21_V_per_m2": 5.03, "asymmetry": 0.46, "Vzz_axis": "at 67° to its shortest bond (to Zr)", "isotope": "191Ir", "quadrupole_coupling_size_MHz": 99.3, "highest_NQR_line_MHz": 51.4}}}, "structure": {"cell": {"a": 4.721, "b": 14.188, "c": 7.016}, "sites": [["Y", "2a", 0, 0, 0], ["Y", "4i", 0, 0.3338, 0], ["Y", "4j", 0, 0.332, 0.5], ["Zr", "2d", 0, 0, 0.5], ["Ir", "4l", 0, 0.5, 0.2672], ["Ir", "8n", 0, 0.1607, 0.2564]], "relaxed_in": "r²SCAN", "starting_structure": "a calculated one from the Alexandria database"}, "ground_state": {"method": "r²SCAN", "program": "dft", "energy_above_hull_meV_per_atom": 25, "magnetic_order": "none", "kind_of_order_is_decided_in_this_method": false}, "notes_on_the_results": {"notes": ["At Ir2, a coarser mesh of k-points changes the gradient by 19%.", "By Löwdin's projections in the DFT code, Ir1's d orbitals hold 8.11 electrons, and dxy + dx²−y² − (dxz + dyz)/2 − dz² is −0.06, with z along the axis of Vzz; Ir2's d orbitals hold 8.13 electrons, and dxy + dx²−y² − (dxz + dyz)/2 − dz² is −0.07, with z along the axis of Vzz. These counts move charge from anions to cations, so they compare only between sites with like neighbours, and to about 0.03 electron. A positive imbalance makes Vzz more positive, but uneven p orbitals, which aren't counted, often outweigh it.", "The gradient at Ir1 and Ir2 is less sure than the known error says.", "At Y1, Y2, Y3 and Zr, a coarser mesh of k-points may change the gradient by up to a quarter, or by 0.04 × 10²¹ V/m² where it is small.", "Where the asymmetry is near 1, Vzz's sign and axis say little."]}, "run_times": {"this_property": ["r²SCAN single point with electric field gradients (12 atoms, 900 k-points): 2.1 min on 4 vCPUs (Intel Xeon).", "r²SCAN single point with electric field gradients on a coarser k-mesh as a check (12 atoms, 384 k-points): 39 s on 4 vCPUs (Intel Xeon).", "r²SCAN single point (12 atoms, 384 k-points): 15 s on 16 vCPUs (AMD EPYC).", "Together these used 15 vCPU-minutes."]}}